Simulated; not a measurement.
{"formula": "MgAg6Zn", "space_group": "P-6m2", "property": "electric field gradients and quadrupole couplings", "method": {"name": "r²SCAN", "program": "dft", "known_error": "In our tests on 74 crystals, 83 quadrupole couplings of various elements lay typically 10% from the measured ones, and within 25% four times in five, though small ones can be far off."}, "notes": ["The gradients are for atoms at rest. Vzz is the tensor's principal value of largest size. A coupling is the size of eQVzz/h, for the isotope's tabulated quadrupole moment Q (Stone, IAEA, INDC(NDS)-0833, 2021). A site's number counts its element's sites in the structure's order."], "caution": "Some of these results are doubtful; see the notes after them.", "structure": {"cell": {"a": 5.776, "c": 4.689}, "sites": [["Mg", "1a", 0, 0, 0], ["Ag", "3j", 0.4978, 0.5022, 0], ["Ag", "3k", 0.8334, 0.1666, 0.5], ["Zn", "1d", "1/3", "2/3", 0.5]], "relaxed_in": "r²SCAN", "starting_structure": "a calculated one from the Open Quantum Materials Database"}, "values": {"sites": {"Mg": {"Vzz_1e21_V_per_m2": -0.18, "asymmetry": 0.0, "isotope": "25Mg", "quadrupole_coupling_size_MHz": 0.884, "highest_NQR_line_MHz": 0.265}, "Ag1": {"Vzz_1e21_V_per_m2": 3.09, "asymmetry": 0.38}, "Ag2": {"Vzz_1e21_V_per_m2": -0.94, "asymmetry": 0.83}, "Zn": {"Vzz_1e21_V_per_m2": -0.4, "asymmetry": 0.0, "Vzz_axis": "along c", "isotope": "67Zn", "quadrupole_coupling_size_MHz": 1.18, "highest_NQR_line_MHz": 0.354}}}, "ground_state": {"method": "r²SCAN", "program": "dft", "energy_above_hull_meV_per_atom": 17, "magnetic_order": "none"}, "notes_on_the_results": {"notes": ["At Mg, Ag1 and Ag2, a coarser mesh of k-points may change the gradient by up to a quarter, or by 0.04 × 10²¹ V/m² where it is small.", "Where the asymmetry is near 1, Vzz's sign and axis say little."]}, "run_times": {"this_property": ["r²SCAN single point with electric field gradients (8 atoms, 3,528 k-points): 49 s on 16 vCPUs (Intel Xeon).", "r²SCAN single point with electric field gradients (8 atoms, 1,694 k-points): 72 s on 4 vCPUs (Intel Xeon).", "Together these used 18 vCPU-minutes."]}}